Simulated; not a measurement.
{"formula": "PtVS2", "space_group": "R-3m", "property": "orbital make-up of the electronic states", "method": {"name": "r²SCAN, with Löwdin's projections of the states", "program": "our DFT code", "known_error": "In our tests on 61 crystals, our DFT code and VASP agreed within 0.05 eV on a centre and 1 point on a share nine times in ten, but another choice of orbitals often changes a share by 10 to 60% of itself, and typically moves a centre by 0.1 eV, or by 0.3 for an early metal's d and 0.7 for a metal's p."}, "notes": ["Our DFT code projects the states on free atoms' orbitals, made orthogonal by Löwdin's method, and our own script averages over energy, so counts and shares are approximate.", "A shell's centre is the mean energy of the middle 80% of its filled states, over all its element's atoms, and its marks are the means around their 10% and 90% points. Its count includes its share of the bonds, so a formally empty shell has one too.", "Energies are from the Fermi level, and states are counted down to −12 eV, or −17 for V 3d and S 3p. A shell may have gaps between its marks, so its centre is a mean and needn't be a level. Weight in a distant band can pull a mark far out, and the centre too.", "Densities of states are of both spins, and are converged to about 5%, except beside narrow peaks and in dips. Those at the Fermi level are averaged over about 0.1 eV, so beside a steep edge they take in its tail.", "The rest of the states lies in shells that aren't named, such as most elements' outer s, or in no orbital, as between the atoms. Most metals' empty p shells aren't projected on, so their neighbours' counts and shares take in part of that weight.", "These states are calculated without spin–orbit coupling, which would split Pt 5d.", "The remaining notes are on the crystal's structure and ground state.", "Without a U, r²SCAN can turn an insulating sulfide or selenide with moments into a metal, as r²SCAN did GaV₄S₈ in our tests, though most such metals had no gap in HSE06 either."], "caution": "The crystal's structure or ground state is in some doubt; see the notes after the results.", "values": {"filled_shells": {"Pt 5d": {"electrons_per_atom": 8.9, "centre_eV": -2.69, "lower_mark_eV": -5.2, "upper_mark_eV": -0.9}, "V 3d": {"electrons_per_atom": 4.0, "centre_eV": -2.63, "lower_mark_eV": -7.4, "upper_mark_eV": -0.3}, "S 3p": {"electrons_per_atom": 4.4, "centre_eV": -4.73, "lower_mark_eV": -7.1, "upper_mark_eV": -1.8}}, "states_at_the_fermi_level_per_eV_per_atom": 0.33, "mean_states_per_eV_per_atom_in_ranges_from_the_fermi_level": {"−1.5 to 0 eV": 0.67, "−0.3 to 0 eV": 0.58, "0 to 0.3 eV": 0.22, "0 to 1.5 eV": 0.55}, "shares_at_the_fermi_level_percent": {"V 3d": 43, "Pt 5d": 33, "S 3p": 12, "the rest": 12}, "states_at_the_fermi_level_per_eV_per_atom_of_its_element": {"Pt 5d": 0.43, "V 3d": 0.56, "S 3p": 0.079}}, "structure": {"cell": {"a": 3.112, "c": 22.448}, "sites": [["Pt", "3a", 0, 0, 0], ["V", "3b", 0, 0, 0.5], ["S", "6c", 0, 0, 0.1012]], "relaxed_in": "r²SCAN", "starting_structure": "a calculated one from the Alexandria database"}, "ground_state": {"method": "r²SCAN", "program": "our DFT code", "energy_above_hull_meV_per_atom": 195, "magnetic_order": "antiferromagnetic", "kind_of_order_is_decided_in_this_method": false}, "notes_on_the_results": {"notes": ["Within 1.5 eV of the Fermi level the density of states, per eV and atom and averaged over about 0.1 eV, is highest (1.05) at the upper end of that range. Within 1.5 eV of the Fermi level it is lowest (0.20) at +0.20 eV.", "The remaining notes are on the crystal's structure and ground state.", "The magnetic order is undecided, since the lowest states are too close to rank with confidence. DFT often gives a metal weak moments that the real one lacks, so this one's may not be real."]}, "run_times": {"this_property": ["Our DFT code, r²SCAN single point with density of states (8 atoms, 385 k-points, 2,457-point k-mesh for the density of states, spin-polarised): 53 s on 16 vCPUs (Intel Xeon)."]}}